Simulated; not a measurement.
{"formula": "Li4Ge3SiO10", "space_group": "P1", "property": "Bader charges", "method": {"name": "r²SCAN, with Bader's analysis of the density", "program": "our DFT code", "known_error": "In our tests on over 100 crystals, our DFT code's and VASP's mean charges of an element differed by 0.01 e in the median, and by about 0.3 e at most, in perchlorates, where our DFT code's match a calculation with all the electrons."}, "notes": ["Sites are numbered by element in the order of the structure's list, and are given only where an element's atoms differ by 0.05 e or more.", "A Bader charge is not an oxidation state: in a salt it's usually smaller, and in an alloy it also counts how the atoms share the space.", "Our own script averages the atoms' charges, and gives any maximum of the density on a bond between two like atoms of a non-metal or metalloid to those atoms.", "The remaining notes are on the crystal's structure and ground state.", "The gap in r²SCAN is typically 20 to 30% too narrow, by our tests."], "structure": {"cell": {"a": 4.926, "b": 6.007, "c": 7.911, "alpha": 89.57, "beta": 72.11, "gamma": 89.92}, "sites": [["Li", "1a", 0, 0, 0], ["Li", "1a", 0.1092, 0.7079, 0.7738], ["Li", "1a", 0.4979, 0.703, 0.005], ["Li", "1a", 0.6097, 0.0005, 0.7787], ["Ge", "1a", 0.4052, 0.1905, 0.1867], ["Ge", "1a", 0.687, 0.5052, 0.6057], ["Ge", "1a", 0.9085, 0.5094, 0.1785], ["Si", "1a", 0.1875, 0.1961, 0.6072], ["O", "1a", 0.015, 0.0199, 0.7496], ["O", "1a", 0.0257, 0.4429, 0.6316], ["O", "1a", 0.2304, 0.1101, 0.4058], ["O", "1a", 0.2738, 0.4606, 0.1562], ["O", "1a", 0.3721, 0.0074, 0.032], ["O", "1a", 0.5027, 0.245, 0.6341], ["O", "1a", 0.5086, 0.6931, 0.7585], ["O", "1a", 0.7285, 0.6058, 0.3916], ["O", "1a", 0.7736, 0.2384, 0.1572], ["O", "1a", 0.8772, 0.6923, 0.0213]], "relaxed_in": "r²SCAN", "starting_structure": "a calculated one from the Alexandria database"}, "values": {"mean_charges_e": {"Li": 0.9, "Ge": 2.5, "Si": 3.32, "O": -1.44}, "charges_of_unlike_sites_e": {"O1": -1.68, "O2": -1.52, "O3": -1.5, "O4": -1.34, "O5": -1.4, "O6": -1.53, "O7": -1.41, "O8": -1.29, "O9": -1.34, "O10": -1.4}, "mean_basin_volumes_Å3": {"Li": 3.1, "Ge": 8.0, "Si": 2.9, "O": 18.0}}, "ground_state": {"method": "r²SCAN", "program": "our DFT code", "energy_above_hull_meV_per_atom": 17, "magnetic_order": "none"}, "run_times": {"this_property": ["Our DFT code, r²SCAN single point with Bader charges (18 atoms, 168 k-points): 26 s on 16 vCPUs (Intel Xeon)."]}}